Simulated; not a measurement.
{"formula": "Na2LiI2Br", "space_group": "Cmc2_1", "property": "refractive index and optical absorption", "method": {"name": "r²SCAN+rVV10 by independent particles, moved to HSE06's gap, without excitons, local fields, phonons or spin–orbit coupling", "program": "dft", "known_error": "In our tests on 54 crystals with direct gaps over 1.2 eV, it missed the refractive index measured below the gap by 3% on average, while Abbe numbers were about a quarter too high, and absorption near the edge was often only half the measured."}, "notes": ["If p, d or f levels of I form a band edge, spin–orbit coupling mixes them, which can shrink the spread between polarisations.", "The onsets rest on HSE06's gap, which is too narrow in such halides, and leave out excitons, which lower a real edge and so take back part of that error. In our tests on five, that gap lay from 1.5 eV under the measured edge of absorption to 0.3 above it.", "The remaining notes are on the crystal's structure and ground state.", "The gap of a halide in r²SCAN+rVV10 is typically 25 to 35% too narrow, by our tests.", "With spin–orbit coupling a gap in r²SCAN+rVV10 is usually too narrow, so it needn't be nearer the real one than the gap without."], "caution": "Some of these results are doubtful; see the notes after them.", "values": {"refractive_index_at_long_wavelengths": 1.8, "electronic_permittivity": 3.25, "refractive_index_at_589_nm": 1.85, "refractive_index_at_589_nm_by_polarisation": {"along a": 1.85, "along b": 1.84, "along c": 1.84}, "birefringence_at_long_wavelengths": 0.01, "birefringence_at_589_nm": 0.011, "abbe_number": 28, "onset_of_direct_absorption_at_1_per_μm_eV": 5.08, "onset_above_band_gap_eV": 0.03, "onset_of_direct_absorption_at_10_per_μm_eV": 5.91, "direct_absorption_at_589_nm_per_μm": 0, "efficiency_of_an_ideal_solar_cell_0.5_μm_thick_by_direct_absorption_percent": 0.0}, "structure": {"cell": {"a": 17.701, "b": 6.382, "c": 6.367}, "sites": [["Na", "8b", 0.1615, 0.2487, 0], ["Li", "4a", 0, 0.3358, 0.4136], ["I", "8b", 0.158, 0.2476, 0.502], ["Br", "4a", 0, 0.2801, 0.0187]], "relaxed_in": "r²SCAN+rVV10", "starting_structure": "a calculated one from the Alexandria database"}, "ground_state": {"method": "r²SCAN+rVV10", "program": "dft", "energy_above_hull_meV_per_atom": 32, "magnetic_order": "none"}, "notes_on_the_results": {"notes": ["Every transition is moved up by 0.37 eV, which makes the least direct gap 5.05 eV, as in HSE06. That is also its band gap.", "The transition across r²SCAN+rVV10's least direct gap, at Γ, is allowed: its Kane energy 2|p|²/m is 7.14 eV, as a mean over polarisations (0.00 along a, 11 along b and 11 along c). That is summed over the 2 transitions within about 0.03 eV of the lowest. Another strong transition lies only 0.14 eV higher, and isn't counted.", "Some polarisation reaches 1 per μm at 5.06 eV, and at 5.19 eV all of them do, a spread of 0.13 eV. By axis, it is first reached at 5.19 eV along a, 5.06 eV along b and 5.07 eV along c.", "Up to 12 eV, the mean ε₂, smoothed by 0.1 eV, has a peak of 7.6 at 7.3 eV.", "Spin–orbit coupling, which is left out, narrows the least direct gap by 0.34 eV, and may move the onsets by as much.", "The remaining notes are on the crystal's structure and ground state.", "The crystal's relaxation moved far from the starting structure."]}, "run_times": {"this_property": ["HSE06 single point with band energies (12 atoms, 3×3×3 k-mesh, bands at 5 k-points): 68 s on 16 vCPUs (Intel Xeon).", "r²SCAN+rVV10 single point with independent-particle optics (12 atoms, 75 k-points, 126 bands, k·p interpolation between the k-points): 1.8 min on 4 vCPUs (Intel Xeon).", "r²SCAN+rVV10 single point with independent-particle optics (12 atoms, 75 k-points, 1 k-point for the optics, 35 empty bands): 69 s on 4 vCPUs (Intel Xeon).", "Together these used 30 vCPU-minutes."]}}